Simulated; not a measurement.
{"formula": "Sr2Ir2Ga3", "space_group": "C2/m", "property": "Mössbauer parameters", "of": {"nucleus": "193Ir"}, "method": {"name": "r²SCAN", "program": "dft", "known_error": "These runs use's own PAW data, which differ from the ground state's."}, "notes": ["Spin–orbit coupling is left out, which can move the gradients at and beside Ir. In our tests it moved some heavy elements' by next to nothing, and Bi's in Bi₂Se₃ by over half."], "structure": {"cell": {"a": 11.177, "b": 4.041, "c": 7.576, "beta": 119.01}, "sites": [["Sr", "4i", 0.3593, 0, 0.237], ["Ir", "4i", 0.3767, 0, 0.7936], ["Ga", "2a", 0, 0, 0], ["Ga", "4i", 0.1568, 0, 0.4408]], "relaxed_in": "r²SCAN", "starting_structure": "a calculated one from the Alexandria database"}, "values": {"sites": {"Ir": {"isomer_shift_mm_per_s": 0.41, "quadrupole_splitting_mm_per_s": -4.57, "Vzz_1e21_V_per_m2": -27.5, "asymmetry": 0.69, "Vzz_axis": "towards a neighbouring Ga"}}}, "ground_state": {"method": "r²SCAN", "program": "dft", "energy_above_hull_meV_per_atom": 24, "magnetic_order": "none"}, "notes_on_the_results": {"notes": ["The parameters are for atoms at rest. Velocities are for the γ ray of 73 keV. The splitting has the sign of eQVzz, for the ground level's tabulated quadrupole moment Q of +751 mb (Stone, IAEA, INDC(NDS)-0833, 2021).", "By Löwdin's projections in the DFT code, Ir's d orbitals hold 8.17 electrons, and dxy + dx²−y² − (dxz + dyz)/2 − dz² is +0.12, with z along the axis of Vzz. These counts move charge from anions to cations, so they compare only between sites with like neighbours, and to about 0.03 electron. A positive imbalance makes Vzz more positive, but uneven p orbitals, which aren't counted, often outweigh it.", "The isomer shift is against Ir metal, from the density at the nucleus by a straight line that is fitted to the measured shifts of 7 sites. So few sites make the known error itself unsure, and five of them are complex ions, which we calculated in salts of our own choice."]}, "run_times": {"this_property": ["r²SCAN single point with electric field gradients (7 atoms, 2,673 k-points): 41 s on 16 vCPUs (Intel Xeon).", "r²SCAN single point with electric field gradients on a coarser k-mesh as a check (7 atoms, 1,323 k-points): 1.8 min on 4 vCPUs (Intel Xeon).", "r²SCAN single point (7 atoms, 672 k-points): 17 s on 16 vCPUs (AMD EPYC).", "Together these used 23 vCPU-minutes."]}}